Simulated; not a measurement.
{"formula": "Sr3Ga4Al2", "space_group": "C2/m", "property": "relaxed structure and formation energy", "method": {"name": "r²SCAN", "program": "dft", "known_error": "On alloys and other crystals with few anions or none in our tests, it missed measured formation enthalpies by 0.05 eV per atom and volumes by 1.5% on average. Its competing phases and elements may have used any of our builds. Put on one zero, their energies agreed within 0.13 meV per atom in nine of ten, but about one magnetic run in fifty ended in another state."}, "notes": ["A learned potential took the relaxation's first steps, and DFT finished it. No distortion of lower symmetry was looked for, except any that an order of spins or orbitals brings, so the crystal may be unstable against one.", "The hull is built from a list of measured and predicted phases of these elements, in the same method. Most of those were relaxed by a learned potential and then loosely by DFT, which in a few left the potential's cell as it was.", "The states at the Fermi level are averaged over about 0.1 eV.", "A label such as Sr1 counts that element's sites, in the structure's order.", "The formation energy is relative to fcc Sr (ferromagnetic in r²SCAN, unlike the real metal; the moments lower that metal by about 8 meV per Sr atom), α-Ga and fcc Al."], "caution": "Some of these results are doubtful; see the notes after them.", "values": {"formation_energy_eV_per_atom": -0.467, "energy_above_hull_meV_per_atom": 39, "cohesive_energy_eV_per_atom": 3.13, "band_gap_eV": 0.0, "states_at_fermi_level_per_eV_per_atom": 0.36, "unenhanced_sommerfeld_coefficient_mJ_per_K2_per_mol_of_atoms": 0.86, "density_g_per_cm3": 4.41, "volume_Å3_per_atom": 24.94, "magnetic_order": "none", "dimensions_of_bonding": 3, "is_polar": false, "nearest_neighbours_Å": {"Ga–Ga": 2.62, "Ga–Al": 2.64, "Sr–Ga": 3.19}, "neighbours": {"Sr1": "8 Ga (2 at 3.33, 4 at 3.37 and 2 at 3.73 Å), 4 Al at 3.82 Å and 4 Sr at 4.15 Å", "Sr2": "8 Ga at 3.19 to 3.54 Å, 4 Al (2 at 3.27, 1 at 3.39 and 1 at 3.40 Å) and 3 Sr (1 at 3.81 and 2 at 4.15 Å)", "Ga1": "3 Al (2 at 2.64 and 1 at 2.88 Å), 1 Ga at 2.95 Å and 6 Sr at 3.19 to 3.73 Å", "Ga2": "2 Ga at 2.62 Å, 1 Al at 2.65 Å and 6 Sr (1 at 3.22, 3 at 3.33 and 2 at 3.37 Å)", "Al": "4 Ga (2 at 2.64, 1 at 2.65 and 1 at 2.88 Å) and 6 Sr (4 at 3.27 to 3.40 and 2 at 3.82 Å)"}, "shortest_distances_of_other_pairs_Å": {"Al–Al": 3.85}, "lowest_mixture_of_other_formulas": [{"formula": "SrGaAl", "space_group": "P-6m2", "share_of_atoms": 0.667, "formation_energy_eV_per_atom": -0.458, "structure_is_from": "the Materials Project"}, {"formula": "SrGa2", "space_group": "P6/mmm", "share_of_atoms": 0.333, "formation_energy_eV_per_atom": -0.602, "structure_is_from": "the Materials Project"}], "energy_above_that_mixture_meV_per_atom": 39}, "structure": {"cell": {"a": 11.472, "b": 4.528, "c": 8.971, "beta": 105.56}, "sites": [["Sr", "2a", 0, 0, 0], ["Sr", "4i", 0.3736, 0, 0.3124], ["Ga", "4i", 0.1031, 0, 0.4308], ["Ga", "4i", 0.2746, 0, 0.9409], ["Al", "4i", 0.3277, 0, 0.6711]], "relaxed_in": "r²SCAN", "before_relaxation": {"source": "a calculated one from the Alexandria database", "space_group": "C2/m", "cell": {"a": 11.521, "b": 4.577, "c": 9, "beta": 105.95}, "sites": [["Sr", "2a", 0, 0, 0], ["Sr", "4i", 0.3732, 0, 0.3124], ["Ga", "4i", 0.1019, 0, 0.4287], ["Ga", "4i", 0.274, 0, 0.9392], ["Al", "4i", 0.3283, 0, 0.6705]]}}, "notes_on_the_results": {"notes": ["Another structure of this formula, one from Alexandria in space group P-6m2, lies 26 meV per atom below the crystal. That structure has a formation energy of −0.493 eV per atom and 26.5 Å³ per atom, and is listed with 18 atoms in its primitive cell. On its own mesh of k-points, that structure's gap is zero in r²SCAN.", "No moments survive from a start with parallel spins."]}, "run_times": {"relaxation_and_ground_state": ["The learned potential PET-MAD, first guess at the structure, which DFT may not use (9 atoms): 12 s on 4 vCPUs (AMD EPYC).", "r²SCAN single point, 2 runs (9 atoms): 9 s (162 k-points, light settings) and 10 s (50 k-points, spin-polarised) on 4 vCPUs (AMD EPYC).", "r²SCAN single point, 2 runs (9 atoms): 5 s (162 k-points, spin-polarised, light settings) and 9 s (480 k-points) on 16 vCPUs (AMD EPYC).", "r²SCAN relaxation (9 atoms, 192 k-points, 6 steps): 10 s on 16 vCPUs (AMD EPYC).", "r²SCAN single point with band energies (9 atoms, 240 k-points, bands at 264 k-points): 12 s on 16 vCPUs (AMD EPYC).", "Together these used 12 vCPU-minutes."]}}